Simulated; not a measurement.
{"formula": "SrMnPtO6", "space_group": "P312", "property": "magnetic ground state among collinear orders", "method": {"name": "r²SCAN", "program": "dft", "known_error": "On insulators without a U in our tests, it told rightly whether a magnet has a net moment or is an antiferromagnet in 124 of 135, missed measured ordered moments by 0.4 μB on average, and gave an order to 9 of 22 that really have none. Its competing phases and elements may have used one too. Put on one zero, their energies agreed within 0.13 meV per atom in nine of ten, but about one magnetic run in fifty ended in another state."}, "notes": ["The moments are spins alone, and a site's is that within a sphere whose radius is about 0.4 of its atom's shortest bond.", "The values with spin–orbit coupling rest on a further run, with no atom moved and the spins started along c. All the others leave it out.", "With spin–orbit coupling a gap in r²SCAN is usually too narrow, so it needn't be nearer the real one than the gap without.", "The magnetic orders were compared without spin–orbit coupling, which is strong on Pt, and can change which is lowest."], "caution": "Some of these results are doubtful; see the notes after them.", "structure": {"cell": {"a": 5.086, "c": 5.348}, "sites": [["Sr", "1a", 0, 0, 0], ["Mn", "1d", "1/3", "2/3", 0.5], ["Pt", "1f", "2/3", "1/3", 0.5], ["O", "6l", 0.0113, 0.3863, 0.6979]], "relaxed_in": "r²SCAN", "starting_structure": "a calculated one from the Alexandria database"}, "values": {"magnetic_order": "antiferromagnetic", "kind_of_order_is_decided_in_this_method": true, "net_moment_μB_per_formula_unit": 0.0, "site_moments_μB": {"Mn": [2.29, -2.29], "Pt": [0.49, -0.49], "O": [0.14, -0.14]}, "with_spin_orbit": {"sizes_of_spin_moments_μB": {"Mn": 2.28, "Pt": 0.45}}, "without_it_on_the_same_k_points": {"sizes_of_spin_moments_μB": {"Mn": 2.29, "Pt": 0.49}}, "list_of_orders": [{"order": "Mn opposed to Pt (spins opposed in all of the Mn–Pt pairs at 2.93 Å and none of the Mn–Mn pairs at 5.45 Å)", "energy_meV_per_magnetic_atom": -48}, {"order": "the ground state's order (spins opposed in all of the Mn–Pt pairs at 2.93 Å and all of the Mn–Mn pairs at 5.45 Å)", "energy_meV_per_magnetic_atom": -48}, {"order": "spins opposed in 2/3 of the Mn–Pt pairs at 2.93 Å and half of the Mn–Mn pairs at 5.45 Å (0.4 μB on Pt)", "energy_meV_per_magnetic_atom": -9.2}, {"order": "parallel spins", "energy_meV_per_magnetic_atom": 0}]}, "ground_state": {"method": "r²SCAN", "program": "dft", "energy_above_hull_meV_per_atom": 74}, "notes_on_the_results": {"notes": ["By their coarse meshes of k-points, the list's energies can be several meV off.", "Spins are opposed in all of the Mn–Pt pairs at 2.94 Å.", "This is the lowest state found from 15 collinear starts. The list's distances and energies, per Mn or Pt atom, are from rougher runs with fewer k-points, on the structure relaxed from parallel spins. With the two compared states relaxed and with the full k-points, this state lies 103 meV per Mn or Pt atom below parallel spins. The order that is lowest in the list ends 1.2 meV per Mn or Pt atom above this one. The list leaves out further states, from −5.9 up.", "This order ends lower than in the list, after a relaxation that strains the crystal by up to 1.9% and shifts atoms by up to 0.08 Å.", "Without a U, the gap in r²SCAN of a compound with moments on an open d shell can be several times too narrow."]}}